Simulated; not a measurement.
{"material": "amorphous Si₃N₄", "defect": "interstitial H", "method": "These results are calculated by density functional theory, in the hybrid HSE06 unless a key names another functional. The film is modelled by 6 periodic cells, with no surface, which were chosen from 32 for a low energy, a wide gap and few dangling bonds. First learned NEP potentials quenched them from the melt at about 20 K/ps and a chosen density, with springs against gas molecules, and the learned PET-MAD-S 1.6 annealed those. r²SCAN then aged each by keeping whichever of over 100 local disturbances lowered it, and r²SCAN+rVV10 relaxed it to zero stress. Plain r²SCAN then relaxed its atoms once more. Each site is a random hollow of a cell. The film only relaxes about the defect, and isn't melted or annealed with it, so an impurity that was there during growth may be bonded otherwise. The search can move the defect by a bond or more, and to another place at each charge. Our plane-wave PAW DFT code relaxed each charge at fixed volume and spin, first in r²SCAN (500 eV) from distorted starts and from the neighbouring charges' structures, and then in HSE06 (450 eV) from the best of those, at Γ. Spin–orbit coupling and zero-point motion are left out. Charged cells have Kumagai and Oba's correction, and vertical levels that of Gake et al., both in our own code, with the film's dielectric constants from perturbation theory in r²SCAN, at Γ in one to three of its cells.", "known_error": "In our tests, mostly on vacancies, H and main-group guests in oxides and nitrides, a site's thermodynamic level in HSE06 moved by 0.05 eV in VASP at the same structures (root mean square), by 0.2 in a cell four times as large, and by 0.2 with 60% more starts, which moved a mean of six sites by 0.1. Most hardly moved, and a few by 1 eV or more. Those starts moved HSE06's vertical levels by 0.4 eV, and formation energies in both HSE06 and r²SCAN by 0.2, apart from two sites in Si₃N₄. Where we compared them, HSE06's gaps of such cells lay from about 1.5 eV under measured ones (SiO₂ and AlN) to about 1 over (Nb₂O₅), so whether a level near an edge is in a real film's gap isn't settled.", "check_against_measurements": "We found no measured level of an identified defect in an amorphous nitride. In HSE06, eleven vertical levels in amorphous oxides were 0.9 eV from measured absorption, photoemission and detrapping energies (root mean square), which misses our bar of 0.6, though an absorption also has the attraction that these leave out. The error in a change was 1.2 eV, against 2.1 for predicting none. HSE06's thermodynamic levels in two silicate glasses failed against redox potentials in melts: under 80% of pairs were in order, and changes were worse than predicting none. A melt compensates each charge and these cells don't, and the errors follow the defect's charge, by about 1 eV for each unit.", "definitions": "A level is the Fermi level at which two relaxed charges are equal in energy, whatever barrier lies between them. A vertical level keeps the atoms of its first charge, and has no attraction between electron and hole. Each method's edges are its own highest filled and lowest empty levels of the same cell with nothing added. They can be tail states, and they and the film's own traps can lie on the miscoordinated atoms that a fast quench leaves. U is the level at which a charge gains an electron less that at which it loses one. It is given only at sites where every carrier is on or beside the defect, so its mean needn't be the difference of the mean levels. A carrier counts as spread if under about half of it lies in a sphere of 15 atoms' volume. So small a cell can't hold a shallow, hydrogen-like state. A state with no unpaired electron is spin-restricted. Each method has its own state of each charge, which is the lowest that it found, except that one with a spread carrier has to be 0.7 eV lower to count, and one with a carrier trapped elsewhere 0.5 eV. Charges that weren't tried can be lower, as the film itself can trap further carriers. A bond is any contact within 0.45 Å of the covalent radii's sum that no third atom bridges at over 80°. Formation energies have the Fermi level at the method's own valence edge, and exchange atoms with H₂ molecules. They leave out what the glass itself gained, where undoing the defect shows a gain. An atom's spin or share is that in its Voronoi cell.", "charges_tried": ["+1", "0", "−1"], "site": "8 of 12", "place_angstrom": [6.84, 7.2, 1.84], "the_host_cells_atoms_by_number_of_bonds_in_r2scan": {"N": {"2": 1, "3": 60, "4": 3}, "Si": {"4": 46, "5": 2}}, "structure_before_relaxing_made_from_the_r2scan_host": {"lattice_angstrom": [[10.619, -0.158, -0.106], [-0.158, 10.69, -0.141], [-0.106, -0.141, 10.479]], "positions_angstrom": {"N1": [0.55, 4.46, 7.62], "N2": [4.6, 6.64, 1.6], "N3": [0.06, 0.04, 9.48], "N4": [8.17, 7.61, 5.54], "N5": [5.01, 1.41, 7.91], "N6": [9.99, 6.92, 7.73], "N7": [3.79, 0.19, 2.84], "N8": [1.54, 6.43, 2.78], "N9": [5.34, 2.45, 2.53], "N10": [9.63, 4.79, 9.61], "N11": [8.57, 9.39, 0.23], "N12": [2.85, 2.61, 3.83], "N13": [8.96, 4.4, 1.33], "N14": [6.06, 8.9, 1.23], "N15": [9.39, 5.34, 3.94], "N16": [0.97, 1.73, 7.36], "N17": [8.9, 1.53, 7.37], "N18": [7.3, 2.91, 9.3], "N19": [1.65, 4.62, 5.12], "N20": [2.07, 8.1, 8.61], "N21": [0.48, 9.07, 1.73], "N22": [0.34, 3.34, 2.8], "N23": [2.88, 5.61, 7.9], "N24": [4.03, 3.67, 6.18], "N25": [1.42, 6.94, 6.08], "N26": [4.28, 9.87, 5.14], "N27": [3.47, 9.45, 0.34], "N28": [5.15, 1.53, 4.97], "N29": [1.36, 10.52, 4.1], "N30": [-0.05, 8.21, 4.43], "N31": [8.09, 2.64, 3.16], "N32": [10.11, 2.69, 4.92], "N33": [9.4, 1.93, 0.3], "N34": [3.03, 3.09, 8.62], "N35": [6.72, 2.96, 6.47], "N36": [8.3, 8.12, 2.8], "N37": [1.63, 1.11, 1.49], "N38": [6.93, 7.29, 7.66], "N39": [3.98, 5.3, 3.74], "N40": [2.85, 8.22, 4.15], "N41": [4.43, 7.19, 9.51], "N42": [4.89, 9.41, 8.45], "N43": [5.58, 4.73, 8.1], "N44": [5.77, 7.71, 4.06], "N45": [2.2, 6.57, 0.4], "N46": [4.1, 1.62, 0.25], "N47": [9.72, 0.06, 5.54], "N48": [6.36, 5.55, 5.37], "N49": [7.35, 0.08, 9.34], "N50": [6.81, -0.2, 6.52], "N51": [6.74, 5.3, 2.7], "N52": [0.83, 9.57, 6.78], "N53": [9.88, 0.44, 2.74], "N54": [7.0, 0.95, 1.13], "N55": [2.98, 3.95, 1.55], "N56": [4.83, 7.48, 6.45], "N57": [7.17, 5.92, -0.07], "N58": [9.87, 6.99, 0.83], "N59": [8.34, 4.55, 7.32], "N60": [5.41, 4.22, 0.36], "N61": [8.78, 9.35, 7.65], "N62": [2.68, 0.18, 8.81], "N63": [6.59, 10.54, 3.47], "N64": [0.72, 2.88, 10.04], "Si65": [0.19, 9.79, 5.16], "Si66": [4.62, 8.1, 0.63], "Si67": [0.58, 10.62, 2.52], "Si68": [3.36, 0.32, 1.18], "Si69": [1.91, 2.86, 2.38], "Si70": [5.16, 2.37, 6.41], "Si71": [6.01, 0.01, 8.06], "Si72": [3.22, 4.07, 4.69], "Si73": [8.54, 7.73, 7.23], "Si74": [5.89, 0.03, 5.09], "Si75": [6.84, 1.52, 2.72], "Si76": [4.31, 8.19, 5.04], "Si77": [7.69, 1.59, 10.31], "Si78": [8.51, -0.06, 6.72], "Si79": [5.98, 5.63, 1.19], "Si80": [5.6, 5.83, 3.87], "Si81": [3.21, 9.35, 9.07], "Si82": [0.13, 4.29, 4.31], "Si83": [1.45, 7.29, 4.33], "Si84": [6.7, 8.83, 2.92], "Si85": [3.69, 1.57, 9.02], "Si86": [9.71, 1.98, 3.33], "Si87": [8.93, 9.93, 9.21], "Si88": [9.95, 3.58, 0.15], "Si89": [8.23, 4.39, 2.87], "Si90": [1.65, 5.39, 6.66], "Si91": [4.47, 3.08, 1.15], "Si92": [3.94, 4.32, 7.79], "Si93": [1.3, 3.11, 8.44], "Si94": [10.22, 1.64, 6.21], "Si95": [6.99, 10.07, 0.37], "Si96": [4.25, 1.71, 3.57], "Si97": [9.39, 8.5, 1.46], "Si98": [3.05, 5.73, 2.02], "Si99": [9.09, 7.19, 4.14], "Si100": [6.51, 7.19, 5.89], "Si101": [0.37, 1.46, 0.15], "Si102": [1.14, 0.17, 8.07], "Si103": [8.85, 5.76, 0.32], "Si104": [7.93, 2.86, 7.65], "Si105": [2.77, 6.66, 9.3], "Si106": [0.94, 7.31, 1.36], "Si107": [5.31, 7.75, 8.09], "Si108": [6.71, 4.64, 6.7], "Si109": [2.96, 9.94, 4.0], "Si110": [6.38, 4.36, 9.57], "Si111": [0.9, 7.96, 7.35], "Si112": [9.78, 5.19, 8.0], "H113": [6.84, 7.2, 1.84]}}, "gap_in_hse06_ev": 4.48, "gap_in_r2scan_ev": 3.59, "levels": [{"charges": "+1/0", "above_valence_edge_in_hse06_ev": 3.02, "below_conduction_edge_in_hse06_ev": 1.45, "above_valence_edge_in_r2scan_ev": 2.34, "notes_on_hse06": ["Here a carrier lies mainly on the film's atoms beyond the defect's first neighbours at charge 0, in a trap that the film has anyway or that the defect made."]}, {"charges": "0/−1", "above_valence_edge_in_hse06_ev": 1.41, "below_conduction_edge_in_hse06_ev": 3.07, "above_valence_edge_in_r2scan_ev": 0.81, "notes_on_hse06": ["Here a carrier lies mainly on the film's atoms beyond the defect's first neighbours at charge 0, in a trap that the film has anyway or that the defect made."]}, {"charges": "+1/−1", "above_valence_edge_in_hse06_ev": 2.22, "below_conduction_edge_in_hse06_ev": 2.26, "above_valence_edge_in_r2scan_ev": 1.58}], "states_in_hse06": [{"charge": "+1", "unpaired_electrons": 0, "carriers": "on or beside the defect", "lowest_of_the_charges_tried_at_fermi_levels": "below 2.22 eV", "formation_energy_in_hse06_ev": -1.84, "formation_energy_in_r2scan_ev": -1.16, "correction_included_in_hse06_ev": 0.24, "bonds_of_the_added_H": "N at 1.02 Å", "unpaired_electrons_tried_in_either_method": [0], "starts": {"HSE06": 1, "r²SCAN": 32}, "largest_force_ev_per_angstrom": 0.028, "relaxed_positions_of_atoms_that_moved_over_0.15_angstrom": {"H113": [7.01, 6.72, -0.76]}}, {"charge": "0", "unpaired_electrons": 1, "carriers": "some trapped elsewhere in the film", "formation_energy_in_hse06_ev": 1.19, "formation_energy_in_r2scan_ev": 1.18, "bonds_of_the_added_H": "N at 1.02 Å", "atoms_with_most_spin": [{"atom": "Si95", "spin": 0.52, "from_the_added_atom_angstrom": 3.3, "bonds": "N at 1.76, N at 1.76, N at 1.78, N at 2.11 Å"}], "other_minima": [{"uncorrected_energy_over_this_in_hse06_ev": 0.65, "unpaired_electrons": 1, "carriers": "on or beside the defect"}, {"uncorrected_energy_over_this_in_hse06_ev": 0.66, "unpaired_electrons": 1}], "unpaired_electrons_tried_in_either_method": [1], "starts": {"HSE06": 3, "r²SCAN": 29}, "largest_force_ev_per_angstrom": 0.02, "relaxed_positions_of_atoms_that_moved_over_0.15_angstrom": {"N14": [6.04, 8.79, 1.4], "N42": [4.82, 9.47, 8.32], "N49": [7.44, 0.18, 9.19], "Si95": [6.81, 9.92, 0.28], "H113": [6.99, 6.74, -0.73]}}, {"charge": "−1", "unpaired_electrons": 0, "lowest_of_the_charges_tried_at_fermi_levels": "above 2.22 eV", "formation_energy_in_hse06_ev": 2.6, "formation_energy_in_r2scan_ev": 1.99, "correction_included_in_hse06_ev": 0.19, "bonds_of_the_added_H": "Si at 1.44 Å", "unpaired_electrons_tried_in_either_method": [0], "starts": {"HSE06": 1, "r²SCAN": 24}, "largest_force_ev_per_angstrom": 0.027, "relaxed_positions_of_atoms_that_moved_over_0.15_angstrom": {"N14": [6.03, 8.81, 1.49], "N42": [4.78, 9.46, 8.21], "N49": [7.45, 0.22, 9.15], "Si95": [6.85, 9.87, 0.39], "H113": [6.09, 9.3, -0.69]}}]}